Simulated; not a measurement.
{"material": "Ti₂AlC on ZnO(10-10)", "family": "contacts to zinc oxide and gallium oxide", "design": {"semiconductor": "ZnO", "face": "(10-10)", "contact": "Ti2AlC"}, "name": "Ti₂AlC on ZnO(10-10)", "semiconductor": "ZnO", "semiconductor_face": "(10-10)", "contact": "Ti2AlC", "contact_structure": "MAX phase", "contact_space_group": "P6_3/mmc", "spin": "none, so any magnetic order is left out", "terminating_element": null, "segregated_element": null, "method": "Periodic cells of alternating semiconductor and contact, each with two interfaces and its own orientation of the contact, which takes the strain. The learned potential PET-MAD chose each cell's endings and arrangement. Our DFT code then relaxed all but the semiconductor's middle in r²SCAN (PAW, 480 eV). A barrier joins r²SCAN's Fermi level to the bulk's HSE06 band edges through the electrostatic potential in that middle, with spin–orbit coupling in the valence edge. It and the interface energy are means of the cell's two interfaces. The interface energy is against the bulk semiconductor and the strained contact, whose strain energy is the learned potential's, at the chemical potentials given, which are in the middle of any range that is left free, and against the pure element for any added atoms. That with no reservoir has each cell at the potentials that favour it least, of those that the two crystals allow. A relaxation has settled once its forces are under 0.12 eV/Å and the next step promises under 0.03 eV, or once they are under 0.35 eV/Å and two steps have gained under 0.03 eV.", "check_against_measurements": {"summary": "This method failed its comparison with measurements on such contacts. Against published electron barriers of 28 contacts on ZnO and β-Ga₂O₃, it was 0.57 eV off (root mean square), and 0.28 eV too low on average. The difference between two contacts was 0.75 eV off, which is worse than the 0.25 eV of predicting none, as it makes barriers vary with the metal far more than measured ones do. Compounds and interface energies are unchecked. That comparison came before the search was made to favour stoichiometric faces, and a rerun of most of its cases was still worse than predicting none. The calculated gaps of ZnO and β-Ga₂O₃ are only 2.50 and 4.19 eV, against a measured 3.35 (as quoted in Allen's thesis, University of Canterbury, 2008) and 4.88 (as quoted by Mock et al., Physical Review B 96, 245205, 2017), so hole barriers are probably too low. So these values are this method's, and aren't known to be a real contact's.", "properties": {}}, "notes": ["every interface is clean and at 0 K; the search lets the outer 3 to 4 Å of each crystal mix, which for a reactive metal can take up most or all of the contact, as that may be only 11 Å thick", "the search is short and can miss the lowest arrangement, and the barriers have no image lowering or band bending", "the k-mesh is shifted to leave out the zone's centre, so states at a band's very edge aren't sampled; a negative barrier means that the Fermi level lies in the band, and its size is rough", "VASP supplied the band edges' small steps from the k-mesh to the true extrema, and the spin–orbit shift", "in choosing the cells, any more or less O than a stoichiometric face has was priced at whichever end of the semiconductor's range of chemical potentials favours it least"], "caution": "Some of these results are doubtful; see the notes after them.", "electron_barrier_eV": -0.1, "hole_barrier_eV": 2.6, "hse06_band_gap_eV": 2.5, "interface_energy_J_per_m2": -3.11, "interface_energy_with_no_reservoir_J_per_m2": -0.26, "values_are": "means over the cells", "cells_without_a_result": 0, "barrier_standard_error_eV": 0.27, "barrier_standard_error_is": "from the 0.27 eV by which such a contact's cells usually scatter", "chemical_potentials_against_the_elements_eV": {"Zn": -1.64, "O": -1.64, "Ti": -0.55, "Al": -1.1, "C": -1.1}, "cells": [{"contact_face": "(0001)", "contact_strains_percent": [6.0, -1.2], "area_angstrom2": 33.8, "formula": "C16Al12O35Ti33Zn31", "electron_barrier_eV": -0.1, "hole_barrier_eV": 2.6, "interface_energy_J_per_m2": -3.11, "k_mesh": [6, 6, 1], "largest_force_eV_per_angstrom": 0.033, "relaxation_settled": true, "thickest_mixed_layer_angstrom": 1.2, "contact_atoms": 61, "contact_atoms_over_3.6_angstrom_from_the_semiconductors": 38, "structure_from_the_learned_potential": {"lattice_angstrom": [[3.239, 5.226, 0.0], [-3.239, 5.226, 0.0], [0.144, 4.207, 48.096]], "species": ["Ti", "Ti", "Ti", "Ti", "C", "C", "C", "C", "Ti", "Ti", "Ti", "Ti", "O", "O", "O", "Ti", "Zn", "Zn", "O", "Zn", "O", "Zn", "O", "Zn", "Zn", "O", "Zn", "O", "Zn", "O", "Zn", "O", "Zn", "O", "Zn", "O", "Zn", "O", "Zn", "O", "Zn", "O", "Zn", "O", "Zn", "O", "Zn", "O", "Zn", "O", "Zn", "O", "Zn", "O", "Zn", "O", "Zn", "O", "Zn", "Zn", "O", "O", "O", "Zn", "O", "Zn", "Zn", "Zn", "O", "O", "O", "O", "Zn", "Zn", "Zn", "O", "O", "O", "O", "Ti", "Ti", "Ti", "Ti", "C", "C", "C", "C", "Ti", "Ti", "Ti", "Ti", "Al", "Al", "Al", "Al", "Ti", "Ti", "Ti", "Ti", "C", "C", "C", "C", "Ti", "Ti", "Ti", "Ti", "Al", "Al", "Al", "Al", "Ti", "Ti", "Ti", "Ti", "C", "C", "C", "C", "Ti", "Ti", "Ti", "Ti", "Al", "Al", "Al", "Al"], "cartesian_positions_angstrom": [[-0.142, 1.64, -14.074], [1.484, 4.262, -14.072], [-1.796, 4.27, -14.055], [-0.163, 6.867, -14.023], [-0.139, 3.411, -12.992], [1.474, 6.014, -12.947], [-0.153, 8.634, -12.93], [-1.79, 5.997, -12.924], [1.535, 7.788, -11.825], [-0.119, 5.107, -11.795], [1.455, 2.532, -11.789], [3.0, 5.161, -11.739], [-0.2, 1.752, -10.597], [1.344, 4.233, -10.489], [-1.532, 4.134, -10.472], [-0.012, 3.34, -9.496], [-0.087, 7.67, -9.459], [-1.709, 5.885, -9.336], [-0.006, 8.425, -7.627], [0.032, 0.028, -7.547], [0.003, 3.276, -7.609], [-0.086, 5.373, -7.447], [1.619, 5.833, -6.61], [-1.596, 7.84, -6.547], [1.588, 7.822, -6.587], [-1.644, 5.884, -6.366], [1.622, 5.254, -4.67], [1.617, 3.274, -4.716], [-1.621, 5.183, -4.569], [-1.616, 3.204, -4.74], [0.0, 2.62, -3.74], [0.0, 0.64, -3.74], [0.0, 7.846, -3.74], [0.0, 5.866, -3.74], [0.0, 0.008, -1.87], [0.0, 8.479, -1.87], [0.0, 5.233, -1.87], [0.0, 3.253, -1.87], [1.619, 2.62, -0.935], [-1.619, 5.866, -0.935], [-1.619, 2.62, -0.935], [1.619, 5.866, -0.935], [-1.619, 5.233, 0.935], [-1.619, 3.253, 0.935], [1.619, 5.233, 0.935], [1.619, 3.253, 0.935], [0.0, 7.846, 1.87], [0.0, 5.866, 1.87], [0.0, 2.62, 1.87], [0.0, 0.64, 1.87], [0.0, 5.233, 3.74], [0.0, 3.253, 3.74], [0.0, 0.008, 3.74], [0.0, 8.479, 3.74], [-1.63, 2.625, 4.671], [1.628, 5.876, 4.645], [1.63, 2.625, 4.67], [-1.628, 5.875, 4.645], [1.688, 5.193, 6.46], [-1.688, 5.194, 6.461], [1.672, 3.214, 6.615], [-1.67, 3.214, 6.615], [-0.0, 5.838, 7.238], [0.001, 2.535, 7.336], [-0.0, 0.605, 7.452], [0.002, 7.781, 7.659], [0.002, 4.738, 8.758], [0.0, 0.713, 9.473], [0.002, 2.81, 9.496], [0.001, 7.943, 9.676], [-1.506, 5.272, 9.965], [1.507, 5.273, 9.966], [-1.625, 3.42, 10.573], [1.627, 3.422, 10.575], [-0.001, 6.301, 10.75], [-1.613, 3.261, 12.516], [1.615, 3.262, 12.517], [0.001, 5.929, 12.613], [0.0, 0.668, 12.623], [-1.672, 6.721, 13.607], [0.001, 9.367, 13.613], [1.676, 6.72, 13.606], [0.0, 4.126, 13.626], [-1.62, 5.0, 14.871], [1.622, 5.0, 14.871], [0.001, 2.397, 14.874], [0.001, 7.625, 14.883], [0.0, 5.867, 15.968], [1.624, 3.251, 15.972], [-1.623, 3.251, 15.972], [0.0, 0.638, 15.987], [1.61, 6.713, 18.229], [-0.004, 9.326, 18.23], [-0.004, 4.101, 18.227], [-1.618, 6.713, 18.229], [-1.625, 3.25, 20.489], [-0.005, 0.637, 20.487], [-0.005, 5.862, 20.49], [1.614, 3.25, 20.489], [-0.005, 7.611, 21.618], [1.614, 4.998, 21.618], [-1.625, 4.998, 21.618], [-0.006, 2.385, 21.617], [1.614, 6.748, 22.748], [-0.006, 9.361, 22.748], [-0.006, 4.135, 22.749], [-1.625, 6.748, 22.748], [-1.627, 3.288, 25.002], [-0.007, 0.675, 25.002], [-0.007, 5.901, 25.002], [1.613, 3.288, 25.002], [1.614, 6.744, 27.253], [-0.004, 9.356, 27.253], [-0.005, 4.132, 27.253], [-1.623, 6.744, 27.253], [-0.004, 7.607, 28.385], [1.614, 4.994, 28.382], [-1.623, 4.994, 28.383], [-0.005, 2.382, 28.382], [-1.624, 3.246, 29.515], [-0.005, 0.632, 29.51], [-0.005, 5.86, 29.516], [1.614, 3.246, 29.513], [1.634, 6.704, 31.775], [-0.018, 9.331, 31.776], [0.0, 4.096, 31.769], [-1.651, 6.708, 31.776]]}, "structure_relaxed_in_r2scan": {"lattice_angstrom": [[3.239, 5.226, 0.0], [-3.239, 5.226, 0.0], [0.288, 4.176, 48.083]], "species": ["Ti", "Ti", "Ti", "Ti", "C", "C", "C", "C", "Ti", "Ti", "Ti", "Ti", "O", "O", "O", "Ti", "Zn", "Zn", "O", "Zn", "O", "Zn", "O", "Zn", "Zn", "O", "Zn", "O", "Zn", "O", "Zn", "O", "Zn", "O", "Zn", "O", "Zn", "O", "Zn", "O", "Zn", "O", "Zn", "O", "Zn", "O", "Zn", "O", "Zn", "O", "Zn", "O", "Zn", "O", "Zn", "O", "Zn", "O", "Zn", "Zn", "O", "O", "O", "Zn", "O", "Zn", "Zn", "Zn", "O", "O", "O", "O", "Zn", "Zn", "Zn", "O", "O", "O", "O", "Ti", "Ti", "Ti", "Ti", "C", "C", "C", "C", "Ti", "Ti", "Ti", "Ti", "Al", "Al", "Al", "Al", "Ti", "Ti", "Ti", "Ti", "C", "C", "C", "C", "Ti", "Ti", "Ti", "Ti", "Al", "Al", "Al", "Al", "Ti", "Ti", "Ti", "Ti", "C", "C", "C", "C", "Ti", "Ti", "Ti", "Ti", "Al", "Al", "Al", "Al"], "cartesian_positions_angstrom": [[-0.285, 1.69, -14.134], [1.344, 4.313, -14.13], [-1.952, 4.326, -14.103], [-0.297, 6.916, -14.06], [-0.281, 3.459, -13.037], [1.337, 6.057, -12.979], [-0.296, 8.686, -12.951], [-1.93, 6.034, -12.947], [1.42, 7.835, -11.847], [-0.257, 5.142, -11.837], [1.316, 2.574, -11.832], [2.842, 5.207, -11.798], [-0.393, 1.845, -10.699], [1.227, 4.271, -10.589], [-1.539, 4.185, -10.468], [-0.008, 3.359, -9.465], [-0.072, 7.431, -9.33], [-1.841, 5.883, -9.406], [0.002, 8.494, -7.6], [0.037, 0.074, -7.527], [0.022, 3.314, -7.579], [0.008, 5.454, -7.588], [1.659, 5.891, -6.555], [-1.584, 7.844, -6.56], [1.603, 7.874, -6.591], [-1.584, 5.889, -6.42], [1.618, 5.253, -4.691], [1.617, 3.27, -4.698], [-1.62, 5.208, -4.628], [-1.618, 3.224, -4.709], [0.0, 2.62, -3.74], [0.0, 0.64, -3.74], [0.0, 7.846, -3.74], [0.0, 5.866, -3.74], [0.0, 0.008, -1.87], [0.0, 8.479, -1.87], [0.0, 5.233, -1.87], [0.0, 3.253, -1.87], [1.619, 2.62, -0.935], [-1.619, 5.866, -0.935], [-1.619, 2.62, -0.935], [1.619, 5.866, -0.935], [-1.619, 5.233, 0.935], [-1.619, 3.253, 0.935], [1.619, 5.233, 0.935], [1.619, 3.253, 0.935], [0.0, 7.846, 1.87], [0.0, 5.866, 1.87], [0.0, 2.62, 1.87], [0.0, 0.64, 1.87], [0.0, 5.233, 3.74], [0.0, 3.253, 3.74], [0.0, 0.008, 3.74], [0.0, 8.479, 3.74], [-1.631, 2.628, 4.691], [1.628, 5.88, 4.632], [1.631, 2.628, 4.691], [-1.628, 5.88, 4.632], [1.686, 5.216, 6.47], [-1.688, 5.216, 6.47], [1.662, 3.235, 6.608], [-1.664, 3.235, 6.608], [-0.001, 5.875, 7.22], [-0.001, 2.555, 7.377], [-0.001, 0.624, 7.446], [-0.001, 7.816, 7.683], [-0.002, 4.804, 8.77], [-0.002, 0.756, 9.507], [-0.002, 2.862, 9.46], [-0.002, 7.992, 9.669], [-1.499, 5.327, 9.952], [1.496, 5.328, 9.952], [-1.631, 3.483, 10.593], [1.627, 3.483, 10.593], [-0.002, 6.374, 10.783], [-1.622, 3.247, 12.492], [1.615, 3.247, 12.492], [-0.004, 5.924, 12.6], [-0.004, 0.667, 12.61], [-1.69, 6.703, 13.619], [-0.004, 9.371, 13.628], [1.682, 6.703, 13.619], [-0.004, 4.122, 13.64], [-1.624, 4.987, 14.846], [1.616, 4.987, 14.846], [-0.004, 2.391, 14.866], [-0.004, 7.621, 14.875], [-0.004, 5.869, 15.973], [1.623, 3.244, 15.971], [-1.631, 3.244, 15.971], [-0.004, 0.635, 16.0], [1.61, 6.652, 18.216], [-0.005, 9.288, 18.213], [-0.005, 4.062, 18.21], [-1.62, 6.652, 18.216], [-1.626, 3.259, 20.468], [-0.005, 0.643, 20.464], [-0.006, 5.868, 20.47], [1.616, 3.258, 20.468], [-0.006, 7.615, 21.598], [1.614, 5.002, 21.601], [-1.625, 5.002, 21.601], [-0.005, 2.389, 21.596], [1.615, 6.746, 22.736], [-0.006, 9.359, 22.738], [-0.005, 4.132, 22.737], [-1.626, 6.746, 22.737], [-1.625, 3.338, 24.984], [-0.009, 0.732, 24.983], [-0.004, 5.958, 24.984], [1.613, 3.336, 24.983], [1.61, 6.75, 27.236], [-0.007, 9.36, 27.233], [-0.007, 4.136, 27.235], [-1.624, 6.748, 27.233], [-0.007, 7.62, 28.372], [1.611, 5.005, 28.366], [-1.625, 5.004, 28.366], [-0.007, 2.393, 28.368], [-1.625, 3.261, 29.509], [-0.004, 0.646, 29.497], [-0.008, 5.877, 29.508], [1.61, 3.262, 29.504], [1.647, 6.654, 31.744], [-0.016, 9.284, 31.752], [-0.004, 4.074, 31.735], [-1.653, 6.654, 31.748]]}}], "notes_on_the_results": {"notes": ["in cell 1 one or more of the contact's atoms have at least four O neighbours, as in their oxide, which the mixed layer's thickness can miss; the barrier is that of this reacted interface", "in cell 1 the two interfaces together hold much more O than the semiconductor's formula gives, as the search could add and remove atoms; a real contact with less O to draw on could have another barrier", "at electron barriers under 0.37 eV the Fermi level is inside r²SCAN's own conduction band, whose electrons may hold the barrier up", "a negative interface energy may mean that the two crystals gain by reacting, or may come from where a free chemical potential was put in its range. The barrier is that of the arrangements found, and another search could give a different one", "the search could add or remove atoms at the chemical potentials given, as if from a reservoir, and the interface energy includes what that gained; had the two crystals been their only source, with pure elements left over, the same cells would give −0.26 J/m², or less if those elements reacted in turn"]}, "run_times": ["structure search with the learned potential PET-MAD (127 atoms): 745 s on 16 vCPUs (AMD EPYC).", "r²SCAN relaxation in our DFT code (127 atoms): 469 s on 16 vCPUs (AMD EPYC).", "r²SCAN single point in our DFT code (127 atoms): 615 s on 16 vCPUs (AMD EPYC)."]}